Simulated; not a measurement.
{"title": "Selective deposition: binding and first reactions of Ru(tmm)(CO)₃ [tricarbonyl(trimethylenemethane)ruthenium] on bare Ru(0001)", "notation": "A star marks what is bound to the surface. tmm is trimethylenemethane and CO is carbonyl.", "series": [{"series": "Selective deposition: Ru(tmm)(CO)₃ [tricarbonyl(trimethylenemethane)ruthenium] on each surface", "what_changes": "the surface"}, {"series": "Selective deposition: each precursor on bare Ru(0001)", "what_changes": "the precursor"}], "method": {"slab": "The slab was cut from the bulk crystal, with 4 atomic layers. The lowest 2 are held at the bulk's places. For this record DFT relaxed all but the 32 held atoms of the slab's 64 (Ru₆₄), in a periodic cell of 10.79 by 10.79 Å at 120° (1.01 nm²) that is 27.5 Å high.", "dft": "Plane-wave PAW DFT, with a cutoff of 540 eV (around which the plane waves fade out), a 3×3 mesh of k-points shifted from Γ by 0.5 and 0.5 of a step, Gaussian smearing of 0.2 eV and a dipole correction. Each gas is one molecule in a box, at the same cutoff. Structures were converged on r²SCAN+rVV10's own forces, to 0.03 eV/Å unless a doubt says otherwise, by our optimiser, in which a learned potential only chooses the next point. Each energy is then a single point with a search for lower electronic states, magnetic ones included. The values in optB88-vdW, rev-vdW-DF2 and RPBE are such single points on r²SCAN+rVV10's structures, and not those methods' own minima or saddles. RPBE has no dispersion term, so can put a state that dispersion binds, as it does a large adsorbed molecule, far too high.", "search_for_poses": "Poses of the whole molecule were proposed by the learned potential PET-MAD-S 1.6.0 and another learned potential, from 240 starts and by brief heating. DFT relaxed 7 of the lowest. The bound state is the lowest that stayed whole, of those and of the reactions' own starts, and a lower one may exist.", "search_for_reactions": "The sorts of reaction were chosen by rule, from the molecule's groups and the face's sites. Each was searched with the potential PET-MAD (PET-MAD-S 1.6, learned from r²SCAN without spin), with D3(BJ) added, from many docked starts at a few sites of each kind and from the lowest poses, by climbing from half-made bonds and by driving them. DFT followed the likeliest paths of the likeliest sorts, going by their tops and by how firmly their products are held. A product is its own path's, and a lower one may lie at another site. A saddle has a negative curvature in DFT, and was followed down on both sides. No barrier was searched for between the gas, the bound state and a path's own start. A lower path, or another reaction altogether, may exist.", "warnings": "The optimiser's points go through the program's interface for dynamics, which can warn of a trajectory's energy whenever the search jumps to an unrelated structure. A real change of electronic state at a given structure shows against its single point, and is then listed as a doubt.", "states": "All of these are r²SCAN+rVV10's, unless a key names another method. An atom's number is its place in the cell, and a bonded neighbour is any atom within about 1.3 times the sum of the covalent radii, which at a saddle can be a mere contact. Energies count from the surface before the step, with any arriving gas far away. An imaginary wavenumber is from DFT's curvature along a direction that the optimiser's model gave, so its size is a lower limit. Where a molecule has no bound empty level, its LUMO is a state of its box. A d band's centre is taken from 10 eV below the Fermi level to 5 eV above. The dipole is the whole cell's, and is positive where its positive end is on top. Lists of vibrations hold the other atoms still, and so can give a smaller imaginary one. Positions are those of the molecule and the atoms that hold it, with the vacuum along +z."}, "known_errors": ["This method's transition states missed our check against measurements: r²SCAN+rVV10 put 18 of 19, mostly of small molecules on silicon and metals, lower against the gas than experiments do, and was off by 0.38 eV on average (76% of their mean size, or 3.7 decades in a rate at 250 °C), and rev-vdW-DF2 by 0.30 eV (59%). A second check judged r²SCAN+rVV10's mean errors by pass marks that we fixed beforehand. Its measurements are mostly of small molecules, and its desorptions mostly of weakly bound ones, near 200 K. The 55 free-energy barriers to desorption from metals were 22% off, mostly too high, which passes, but is no better than guessing one value for all (rev-vdW-DF2 was 30% off, mostly too low, and misses). Without Au and Ag r²SCAN+rVV10's error is 32%, which would miss. The 31 on bare oxides and graphite were 18% off, which passes (rev-vdW-DF2 was 29% off, and misses). The 20 prefactors of desorption were 1.5 decades off, mostly too high, which only just passes, but is no better than guessing one value for all. The 16 free-energy barriers to a first reaction on metals were 26% off, mostly too low, which misses (rev-vdW-DF2 was 26% off, mostly too low, and misses). The 14 free-energy barriers to a layer's decomposition on metals were 51% off, mostly too high, which misses, and is no better than guessing one value for all (rev-vdW-DF2 was 50% off, and misses). The worst was four times too high, in a perfect layer that left its fragments no free site, and 3 more layers gave no value. The 10 chances that a precursor reacts at a collision were 4.2 decades off, too high in 8, which misses, and is no better than guessing one value for all (rev-vdW-DF2 was 4.0 decades off, too high in 8, and misses). About half of those references are our estimates from the dose that saturates a face, whereas the calculation is for its best site. The 12 chances that H₂ or CH₄ reacts at a collision with a metal were 1.6 decades off, too high in 12, which passes (rev-vdW-DF2 was 1.0 decades off, too high in 10, and passes). The 43 full layers' densities were 27% off, which misses. On metals the outcome was right for 42 of 43 molecules that react on heating, and 18 of 27 that leave whole, which misses. Another 5 of its slowest cases hadn't ended. No rate was checked for a precursor of Mo, Ru or Hf, on a native oxide, or for any precursor on a layer.", "In r²SCAN+rVV10, 39 bound states moved by 0.02 eV on average (1% of the binding), and by 0.2 eV at most. The tops of 34 fastest reactions moved by 0.11 eV (11% of the barrier): four were lower by 0.1 to 0.5 eV, and three were higher, the worst by 0.8 and 1.2 eV. Once a slower reaction's top fell by 0.5 eV, which made it the fastest. Both searches share their potentials and their rules for sites, so they can miss the same path.", "Outside the rates, energies are electronic ones, extrapolated to no smearing, with no zero-point, thermal or entropy terms and no spin–orbit coupling. They hold for this slab and coverage, and the slab's size wasn't varied for this case.", "The face is one ideal slab, without steps, defects or impurities other than any that its description names, and it carries one such molecule in each cell.", "These are calculated steps on ideal slabs, and no forecast of whether or where a film grows, even where the methods agree. A rule that we built on such steps called 22 of 50 published cases of selective deposition rightly (44%), where always saying “no selectivity” gets 25."], "doubts": ["Some of these results are doubtful; see the notes after them."], "binding": {"value": {"quantity": "adsorption energy, which is negative where it binds. With its sign turned it's the barrier to desorption, if none lies in the way of adsorption", "eV": {"r²SCAN+rVV10": -4.17, "optB88-vdW": -3.2, "rev-vdW-DF2": -3.54, "RPBE": -0.93}, "agreement": "The slab's 3 methods with dispersion agree on the sign, and span 0.97 eV, or 23% of r²SCAN+rVV10's value. RPBE, without dispersion, has the same sign as r²SCAN+rVV10."}, "relaxed_poses_above_the_lowest_in_r²SCAN+rVV10_eV": "0.00, 0.23 (it reacted), 0.31, 0.34, 0.39, 0.40, 0.49. These are the relaxations' own energies, before any search for a lower magnetic state.", "held_by": "10 bonds between its C and the face's Ru, 3 bonds between its Ru and the face's Ru and 1 bond between its O and the face's Ru", "shortest_distances_Å": {"its C to the face's Ru": 2.0, "its Ru to the face's Ru": 2.66, "its O to the face's Ru": 2.19}, "its_most_stretched_bond": "Ru–C, by 61%", "states": {"the surface alone": {"bonded_neighbours_Å": {"Ru51": "9 Ru at 2.57 to 2.70", "Ru55": "9 Ru at 2.57 to 2.70"}, "bader_charges_e": {"Ru51": -0.06, "Ru55": -0.06}, "work_function_eV": 5.15, "d_band_centres_from_the_fermi_level_eV": {"Ru51": -1.65, "Ru55": -1.65}, "dipole_e_Å": 0.02}, "the free molecule": {"bonded_neighbours_Å": {"Ru65": "C78 1.91, C76 1.91, C80 1.91, C67 2.08, C66 2.24, C69 2.24, C68 2.24", "C76": "O77 1.14, Ru65 1.91", "C78": "O79 1.14, Ru65 1.91"}, "bader_charges_e": {"Ru65": 0.9, "C76": 1.01, "C78": 1.01}, "homo_lumo_gap_eV": {"r²SCAN+rVV10": 5.03}}, "the bound molecule": {"bonded_neighbours_Å": {"Ru51": "C78 2.00, 10 Ru at 2.55 to 2.81", "Ru55": "C76 2.10, 10 Ru at 2.58 to 2.81", "Ru65": "C80 1.88, C78 1.98, C76 2.11, C68 2.12, Ru51 2.66, Ru55 2.69, Ru56 3.10", "C76": "O77 1.25, Ru55 2.10, Ru65 2.11, Ru50 2.13, Ru54 2.26", "C78": "O79 1.20, Ru65 1.98, Ru51 2.00"}, "bader_charges_e": {"Ru51": 0.05, "Ru55": 0.04, "Ru65": 0.65, "C76": 0.38, "C78": 0.69, "sum over the atoms from the gas": -1.39}, "work_function_eV": 4.84, "dipole_e_Å": 0.17}}, "vibrations": {"method": "r²SCAN+rVV10, harmonic, with imaginary wavenumbers written as negative", "moving_atoms": "C7H6O3Ru", "zero_point_energy_less_the_reactants_eV": -0.21, "wavenumbers_per_cm": [3126, 3053, 2967, 2960, 2445, 2407, 2032, 1635, 1452, 1393, 1388, 1335, 1276, 1250, 1151, 1103, 1057, 1034, 989, 980, 828, 718, 702, 673, 584, 555, 522, 490, 478, 467, 463, 448, 416, 404, 387, 332, 301, 297, 294, 285, 213, 201, 197, 165, 144, 114, 92, 87, 66, 57, 45]}, "positions_Å": "Ru50 -0.04 3.10 12.40; Ru51 -1.43 5.44 12.28; Ru53 -1.36 10.12 12.32; Ru54 2.73 3.09 12.32; Ru55 1.38 5.46 12.32; Ru56 0.01 7.74 12.54; Ru57 1.37 10.13 12.33; Ru60 2.71 7.77 12.32; Ru65 -0.09 5.40 14.57; C66 1.24 8.73 14.14; C67 0.01 8.17 14.69; C68 0.00 7.17 15.75; C69 -1.22 8.74 14.14; H70 1.26 9.88 14.25; H71 2.16 8.33 14.59; H72 -0.85 7.23 16.41; H73 0.94 7.12 16.31; H74 -2.14 8.33 14.59; H75 -1.25 9.88 14.26; C76 1.28 3.99 13.81; O77 2.18 3.39 14.43; C78 -2.03 5.28 14.18; O79 -3.11 5.20 14.71; C80 -0.24 4.37 16.14; O81 -0.37 3.71 17.06"}, "reactions": [{"sort": "scission of one of its C–H bonds", "equation": "Ru(tmm)(CO)₃ → C₇H₅O₃Ru* + H*, by C–H scission", "outcome": "All the structures that it had calculated, on any proposed path, were then linked to their near neighbours. The top that is given is the highest structure on the lowest such chain from the whole molecule to a product of this sort, perhaps at another site. A gap in it was bridged by driving the bonds in DFT. That product is the one given on the surface. Any doubts or notes on a saddle or a path are the first search's.", "doubts": ["Its top is the highest structure on the lowest way through all that DFT's search calculated, and may be no true saddle."], "values": [{"quantity": "barrier, from the bound molecule to the approximate top", "eV": {"r²SCAN+rVV10": 0.26, "optB88-vdW": 0.31, "rev-vdW-DF2": 0.26, "RPBE": 0.3}, "agreement": "The slab's 3 methods with dispersion span 0.05 eV, or 19% of r²SCAN+rVV10's value."}, {"quantity": "energy of the approximate top, from the reactants apart", "eV": {"r²SCAN+rVV10": -3.91, "optB88-vdW": -2.89, "rev-vdW-DF2": -3.27, "RPBE": -0.63}, "agreement": "The slab's 3 methods with dispersion agree on the sign, and span 1.02 eV, or 26% of r²SCAN+rVV10's value. RPBE, without dispersion, has the same sign as r²SCAN+rVV10."}, {"quantity": "reaction energy with all the products on the surface, from the reactants apart", "eV": {"r²SCAN+rVV10": -4.55, "optB88-vdW": -3.49, "rev-vdW-DF2": -3.88, "RPBE": -1.22}, "agreement": "The slab's 3 methods with dispersion agree on the sign, and span 1.06 eV, or 23% of r²SCAN+rVV10's value. RPBE, without dispersion, has the same sign as r²SCAN+rVV10."}], "states": [{"state": "the approximate top", "lengths_Å": {"C66–H70": 1.57, "H70–Ru57": 1.66, "C66–Ru57": 2.07}, "bonded_neighbours_Å": {"Ru57": "H70 1.66, C66 2.07, 9 Ru at 2.63 to 2.79", "C66": "H71 1.12, C67 1.46, Ru57 2.07, Ru56 2.19, Ru60 2.33", "H70": "Ru57 1.66"}, "bader_charges_e": {"Ru57": 0.1, "C66": -0.36, "H70": -0.04}, "work_function_eV": 4.9, "dipole_e_Å": 0.13}, {"state": "the products together on the surface", "bonded_neighbours_Å": {"Ru57": "H70 1.83, C66 2.04, 9 Ru at 2.63 to 2.78", "C66": "H71 1.14, C67 1.45, Ru57 2.04, Ru56 2.16, Ru60 2.24", "H70": "Ru57 1.83, Ru62 1.93, Ru58 1.93"}, "bader_charges_e": {"Ru57": 0.22, "C66": -0.42, "H70": -0.26}, "work_function_eV": 4.98, "dipole_e_Å": 0.09}], "vibrations_at_its_top": {"method": "r²SCAN+rVV10, harmonic, with imaginary wavenumbers written as negative", "moving_atoms": "C7H6O3Ru2", "zero_point_energy_less_the_reactants_eV": -0.34, "wavenumbers_per_cm": [3124, 3047, 3015, 2752, 2445, 2034, 1847, 1650, 1447, 1388, 1382, 1292, 1269, 1139, 1095, 1045, 1028, 989, 893, 855, 720, 683, 601, 595, 550, 521, 499, 481, 468, 465, 439, 416, 402, 386, 348, 326, 305, 292, 282, 268, 230, 198, 191, 171, 166, 165, 145, 121, 99, 86, 66, 57, 45, -854]}, "positions_Å": {"the approximate top": "Ru50 5.35 -6.24 12.40; Ru51 3.97 -3.89 12.28; Ru53 4.03 0.79 12.32; Ru54 8.12 -6.25 12.32; Ru55 6.77 -3.88 12.31; Ru56 5.39 -1.61 12.49; Ru57 6.76 0.82 12.41; Ru60 8.11 -1.58 12.33; Ru65 5.34 -3.88 14.58; C66 6.71 -0.60 13.92; C67 5.54 -1.09 14.63; C68 5.60 -2.08 15.69; C69 4.27 -0.55 14.15; H70 6.83 0.95 14.06; H71 7.67 -0.96 14.38; H72 4.82 -1.97 16.44; H73 6.58 -2.16 16.16; H74 3.39 -0.96 14.65; H75 4.23 0.60 14.24; C76 6.66 -5.33 13.81; O77 7.56 -5.94 14.43; C78 3.40 -4.01 14.21; O79 2.33 -4.09 14.75; C80 5.19 -4.85 16.18; O81 5.06 -5.48 17.12", "the products together on the surface": "Ru50 5.35 -6.24 12.40; Ru51 3.96 -3.90 12.29; Ru53 4.03 0.77 12.32; Ru54 8.12 -6.26 12.32; Ru55 6.77 -3.89 12.30; Ru56 5.37 -1.61 12.48; Ru57 6.76 0.80 12.40; Ru58 5.40 3.12 12.31; Ru60 8.12 -1.58 12.33; Ru62 8.09 3.07 12.30; Ru65 5.36 -3.87 14.58; C66 6.75 -0.65 13.84; C67 5.61 -1.10 14.62; C68 5.69 -2.08 15.69; C69 4.33 -0.56 14.17; H70 6.74 2.30 13.44; H71 7.73 -1.07 14.26; H72 4.95 -1.95 16.47; H73 6.69 -2.19 16.11; H74 3.46 -0.98 14.69; H75 4.29 0.58 14.25; C76 6.66 -5.34 13.82; O77 7.57 -5.94 14.42; C78 3.41 -3.98 14.22; O79 2.36 -4.02 14.79; C80 5.22 -4.83 16.18; O81 5.09 -5.46 17.13"}}, {"sort": "scission of its Ru–CO bond", "equation": "Ru(tmm)(CO)₃ → Ru(tmm)(CO)₂* + CO*", "reacting_bonds": {"where_the_path's_search_began": "with the molecule's Ru brought to a Ru atom bonded to nine Ru, and its C to a Ru atom bonded to nine Ru", "bonds_to_break": ["Ru65–C80"], "pairs_that_the_search_drew_together": ["Ru65–Ru54", "C80–Ru55"]}, "outcome": "One saddle was found on the path. The product has a lower form, which a learned potential found and DFT relaxed, and the way to it wasn't calculated. The reaction energy is that form's.", "doubts": ["Some of these results are doubtful; see the notes after them."], "values": [{"quantity": "barrier, from the bound molecule to the highest saddle", "eV": {"r²SCAN+rVV10": 0.23, "optB88-vdW": 0.05, "rev-vdW-DF2": 0.2, "RPBE": -0.1}, "agreement": "The slab's 3 methods with dispersion span 0.18 eV, or 78% of r²SCAN+rVV10's value. RPBE, without dispersion, has the opposite sign to r²SCAN+rVV10."}, {"quantity": "energy of the highest saddle, from the reactants apart", "eV": {"r²SCAN+rVV10": -3.94, "optB88-vdW": -3.15, "rev-vdW-DF2": -3.34, "RPBE": -1.02}, "agreement": "The slab's 3 methods with dispersion agree on the sign, and span 0.79 eV, or 20% of r²SCAN+rVV10's value. RPBE, without dispersion, has the same sign as r²SCAN+rVV10."}, {"quantity": "reaction energy with all the products on the surface, from the reactants apart", "eV": {"r²SCAN+rVV10": -4.26, "optB88-vdW": -3.51, "rev-vdW-DF2": -3.65, "RPBE": -1.41}, "agreement": "The slab's 3 methods with dispersion agree on the sign, and span 0.75 eV, or 18% of r²SCAN+rVV10's value. RPBE, without dispersion, has the same sign as r²SCAN+rVV10."}], "states": [{"state": "the saddle", "is": "a saddle", "energy_eV": -3.94, "lengths_Å": {"Ru65–C80": 2.16, "Ru65–Ru54": 2.79, "C80–Ru55": 1.94}, "imaginary_wavenumber_per_cm": 38, "bonded_neighbours_Å": {"Ru54": "C69 2.18, 10 Ru at 2.62 to 2.81", "Ru55": "C80 1.94, 10 Ru at 2.62 to 2.78", "Ru65": "C76 1.89, C78 2.15, C80 2.16, C67 2.19, C68 2.21, C66 2.21, Ru55 2.69, Ru50 2.70, Ru54 2.79", "C80": "O81 1.19, Ru55 1.94, Ru65 2.16"}, "bader_charges_e": {"Ru54": 0.05, "Ru55": 0.06, "Ru65": 0.65, "C80": 0.72, "sum over the atoms from the gas": -0.82}, "work_function_eV": 4.76, "dipole_e_Å": 0.21, "other_bonds_since_the_reactants": "Ru50–Ru65, Ru50–C78, Ru53–C69, Ru54–C69, Ru58–C69 and Ru58–H74 formed, and Ru65–C69 parted"}, {"state": "the settled product", "bonded_neighbours_Å": {"Ru54": "C69 2.19, 10 Ru at 2.58 to 2.84", "Ru55": "10 Ru at 2.60 to 2.79", "Ru65": "C76 1.87, C78 1.98, C67 2.17, C66 2.21, C68 2.27, Ru50 2.58, Ru54 2.72, Ru55 2.76", "C80": "O81 1.15, Ru60 1.87"}, "bader_charges_e": {"Ru54": 0.05, "Ru55": -0.05, "Ru65": 0.59, "C80": 0.92}, "work_function_eV": 4.87, "dipole_e_Å": 0.15}], "notes_on_the_results": {"doubts": ["Its top has no imaginary vibration among the atoms that were moved, so it's very flat, or needs more of the face to move."]}}], "other_sorts_that_were_searched": [{"sort": "scission of its Ru–tmm bond", "equation": "Ru(tmm)(CO)₃ → Ru(CO)₃* + tmm*", "outcome": "The potential ranked it behind those above, so DFT didn't follow it."}], "rates": {"about": "Rates are by transition-state theory, from each named method's energies on r²SCAN+rVV10's structures, with a value for each temperature. The spread is the range of the methods' logarithms. rev-vdW-DF2 and optB88-vdW are close kin, so their agreement shows little. Gases are ideal, with their translation, rigid rotation, symmetry number and spin. Calculated vibrations are r²SCAN+rVV10's harmonic ones, of the whole molecule and of the surface's light atoms that it engages. A small imaginary one counts as real, and any under 50 cm⁻¹ is raised to that. Estimated vibrations come from a rule of ours, which turns a gas's rigid motions into soft vibrations and is fitted to calculated ones, so their prefactors are only typical ones. On 919 calculated states, most of them outside that fit, it misses the free energy's thermal part by 12% on average (about 13-fold in a rate at 280 °C), and by far more with bulky ligands, so it's shifted to match a like calculated state where there is one. Every site is taken to cover 0.2 nm², to match the calculated one, to ignore its neighbours and to trap each molecule that strikes it while it's empty. Desorption follows from that by detailed balance. “At once” marks a constant over kT/h, about 10¹³ s⁻¹, where this theory fails and no spread is given. A reaction's rate is how fast an unreacted site is converted for good, if that were its only reaction. A product can fall back until its by-product leaves, or until a further step uses it up, which is assumed to take a second. Only the time that a site spends unreacted is counted, so a rate can exceed that step's. An H atom that splits off an arriving molecule on a metal is assumed not to return. The rate includes the wait for a molecule, so it can't exceed the collisions, and methods that all reach that limit may still differ on the barrier. Tunnelling, other conformers and a weakly bound molecule's free gliding are left out, so the spread isn't the whole error. These are single steps on an ideal face, and not rates of growth.", "celsius": [150, 250, 350, 450], "gas_pressure_Pa": 10, "log10_collisions_with_a_site_per_second": [4.2, 4.2, 4.1, 4.1], "the_whole_molecule": {"vibrations": "calculated", "entropy_of_adsorption_J_per_mol_K_at_250_C_and_1_bar": -209, "desorption": {"log10_prefactor_per_second_at_250_C": 18.9, "arrhenius_activation_energy_eV_at_250_C": {"r²SCAN+rVV10": 4.29, "rev-vdW-DF2": 3.66, "optB88-vdW": 3.32}, "log10_rate_constant_per_second": {"r²SCAN+rVV10": [-32.3, -22.5, -15.8, -11.1], "rev-vdW-DF2": [-24.7, -16.3, -10.7, -6.7], "optB88-vdW": [-20.7, -13.1, -8.0, -4.3], "spread": [11.6, 9.4, 7.8, 6.8]}}, "log10_share_of_sites_taken_if_it_did_not_react": {"r²SCAN+rVV10": [0.0, 0.0, 0.0, 0.0], "rev-vdW-DF2": [0.0, 0.0, 0.0, 0.0], "optB88-vdW": [0.0, 0.0, 0.0, 0.0], "spread": [0.0, 0.0, 0.0, 0.0]}}, "reactions": [{"equation": "Ru(tmm)(CO)₃ → C₇H₅O₃Ru* + H*, by C–H scission", "note": "An approximate top stands in for its transition state, so its rate is rough. By r²SCAN+rVV10 at 350 °C its H could return within a second, so its rate holds only if that H is carried off.", "vibrations": "calculated", "over_its_transition_state_from_the_bound_molecule": {"log10_prefactor_per_second_at_250_C": 13.1, "arrhenius_activation_energy_eV_at_250_C": {"r²SCAN+rVV10": 0.17, "rev-vdW-DF2": 0.17, "optB88-vdW": 0.22}, "log10_rate_constant_per_second": {"r²SCAN+rVV10": [11.1, 11.5, 11.7, 11.9], "rev-vdW-DF2": [11.1, 11.5, 11.7, 11.9], "optB88-vdW": [10.6, 11.0, 11.4, 11.6], "spread": [0.5, 0.5, 0.3, 0.3]}}, "log10_reverse_rate_constant_per_second": {"r²SCAN+rVV10": [5.4, 6.9, 8.0, 8.7], "rev-vdW-DF2": [5.8, 7.3, 8.2, 9.0], "optB88-vdW": [6.0, 7.4, 8.3, 9.0], "spread": [0.6, 0.5, 0.3, 0.3]}, "log10_chance_that_a_colliding_molecule_reacts_before_it_leaves": {"r²SCAN+rVV10": [0.0, 0.0, 0.0, 0.0], "rev-vdW-DF2": [0.0, 0.0, 0.0, 0.0], "optB88-vdW": [0.0, 0.0, 0.0, 0.0], "spread": [0.0, 0.0, 0.0, 0.0]}, "log10_rate_per_site_per_second_if_it_were_the_only_reaction": {"r²SCAN+rVV10": [4.2, 4.2, 4.1, 4.1], "rev-vdW-DF2": [4.2, 4.2, 4.1, 4.1], "optB88-vdW": [4.2, 4.2, 4.1, 4.1], "spread": [0.0, 0.0, 0.0, 0.0]}}, {"equation": "Ru(tmm)(CO)₃ → Ru(tmm)(CO)₂* + CO*", "note": "By r²SCAN+rVV10 at 150 °C its product mostly falls back, so its rate rests on the assumed further step, and would be higher if that is quicker, as when its parts move apart on the metal or one of them desorbs.", "vibrations": "calculated and estimated", "over_its_transition_state_from_the_bound_molecule": {"log10_prefactor_per_second_at_250_C": 13.8, "log10_rate_constant_per_second": {"r²SCAN+rVV10": [9.3, 10.2, 10.7, 11.2], "rev-vdW-DF2": [9.7, 10.5, 11.0, 11.4], "optB88-vdW": [11.5, 11.9, 12.2, 12.5], "spread": [2.2, 1.7, 1.5, 1.3]}}, "log10_rate_per_site_per_second_if_it_were_the_only_reaction": {"r²SCAN+rVV10": [0.5, 0.6, 0.6, 0.6], "rev-vdW-DF2": [0.9, 0.9, 0.8, 0.8], "optB88-vdW": [3.2, 2.7, 2.4, 2.2], "spread": [2.7, 2.1, 1.8, 1.6]}}]}, "notes_on_the_results": {"doubts": ["The bound molecule has a bond far longer than in the gas (Ru–C, by 61%), so it's only loosely called whole. Its binding, and the barriers that count from it, are those of a molecule that has already opened or partly come apart."]}, "run_times": ["placing of the adsorbate's starts, by geometry alone: 5 s on 4 vCPUs (AMD EPYC).", "relaxations with a learned potential, and not DFT, 2 runs (81 atoms): 1 to 34 s each on one shared H100.", "anneals by molecular dynamics, and relaxations with a learned potential, and not DFT, 3 runs (81 atoms): 25 to 61 s each on one shared H100.", "search for poses with the learned potential PET-MAD-S 1.6.0 and D3 (81 atoms): 558 s on 16 vCPUs (Intel Xeon).", "r²SCAN+rVV10 relaxation, with the learned potential PET-MAD choosing the steps, 11 runs (64 to 81 atoms): 103 to 475 s each on 16 vCPUs (AMD EPYC, Intel Xeon).", "r²SCAN+rVV10 single point, with a search for lower electronic states, 13 runs (64 to 81 atoms): 626 to 1,494 s each on 16 vCPUs (AMD EPYC, Intel Xeon).", "r²SCAN+rVV10 relaxation of a molecule in the DFT code, with the learned potential PET-MAD choosing the steps (17 atoms): 42 s on 8 vCPUs (AMD EPYC).", "r²SCAN+rVV10 single point of a molecule in the DFT code, with a search for lower electronic states (17 atoms): 45 s on 8 vCPUs (AMD EPYC).", "search for the step's paths with the learned potential PET-MAD and D3(BJ), 3 runs (81 atoms): 2,066 to 6,417 s each on 16 vCPUs (AMD EPYC).", "r²SCAN+rVV10 search for saddles and their ends in the DFT code, with the learned potential PET-MAD choosing the steps, 3 runs (81 atoms): 2,095 to 4,064 s each on 16 vCPUs (AMD EPYC, Intel Xeon).", "rev-vdW-DF2 single point, with a search for lower electronic states, 5 runs (64 to 81 atoms): 224 to 451 s each on 16 vCPUs (AMD EPYC, Intel Xeon).", "optB88-vdW single point, with a search for lower electronic states, 5 runs (64 to 81 atoms): 247 to 422 s each on 16 vCPUs (AMD EPYC, Intel Xeon).", "RPBE single point, with a search for lower electronic states, 5 runs (64 to 81 atoms): 226 to 469 s each on 16 vCPUs (AMD EPYC, Intel Xeon).", "rev-vdW-DF2 single point of a molecule in the DFT code, with a search for lower electronic states (17 atoms): 36 s on 8 vCPUs (AMD EPYC).", "optB88-vdW single point of a molecule in the DFT code, with a search for lower electronic states (17 atoms): 38 s on 8 vCPUs (AMD EPYC).", "RPBE single point of a molecule in the DFT code, with a search for lower electronic states (17 atoms): 17 s on 8 vCPUs (AMD EPYC).", "rev-vdW-DF2 single points on 3 structures in the DFT code, with a search for lower electronic states, 2 runs (81 atoms): 858 to 917 s each on 16 vCPUs (AMD EPYC).", "optB88-vdW single points on 3 structures in the DFT code, with a search for lower electronic states, 2 runs (81 atoms): 851 to 872 s each on 16 vCPUs (AMD EPYC).", "RPBE single points on 3 structures in the DFT code, with a search for lower electronic states, 2 runs (81 atoms): 821 to 1,025 s each on 16 vCPUs (AMD EPYC).", "r²SCAN+rVV10 force constants by finite differences in the DFT code, 11 runs (64 to 81 atoms): 356 to 2,887 s each on 16 vCPUs (AMD EPYC, Intel Xeon).", "r²SCAN+rVV10 force constants by finite differences in the DFT code (17 atoms): 810 s on 8 vCPUs (AMD EPYC)."]}